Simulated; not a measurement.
{"formula": "InTa(PO4)2", "space_group": "C2/m", "property": "dielectric response", "method": {"name": "r²SCAN perturbation theory, at 0 K", "program": "dft"}, "notes": ["The indices and the reflectance, at normal incidence, hold well below the gap and above the vibrations, and the polarisability is by Clausius and Mossotti's relation. A single permittivity is a mean over directions, and the single index and the reflectance follow from the mean electronic permittivity. The principal indices are listed lowest first, and the birefringence is their spread.", "Tensors have x along a and y in the plane of a and b, and a Born tensor is that of the atom at its site's listed position, with a row for each direction of the field. An element's sites are numbered in the structure's order.", "The listed frequencies are harmonic, at Γ and transverse, with each degenerate set given once, and a negative one is imaginary. Stability away from Γ wasn't calculated.", "The values leave out spin–orbit coupling.", "The remaining notes are on the crystal's structure and ground state.", "The gap in r²SCAN is typically 20 to 30% too narrow, by our tests."], "caution": "Some of these results are doubtful; see the notes after them.", "structure": {"cell": {"a": 8.621, "b": 5.242, "c": 8.384, "beta": 91.5}, "sites": [["In", "2a", 0, 0, 0], ["Ta", "2c", 0, 0, 0.5], ["P", "4i", 0.3518, 0, 0.7034], ["O", "4i", 0.2127, 0, 0.581], ["O", "4i", 0.3064, 0, 0.8722], ["O", "8j", 0.0491, 0.2633, 0.3411]], "relaxed_in": "r²SCAN", "starting_structure": "a calculated one from the Alexandria database"}, "values": {"static_permittivity": null, "electronic_permittivity": 3.29, "ionic_permittivity": null, "refractive_index": 1.81, "principal_refractive_indices": [1.805, 1.811, 1.823], "birefringence": 0.018, "reflectance_below_the_gap": 0.084, "electronic_polarisability_Å3_per_formula_unit": 19.6, "static_permittivity_tensor": null, "electronic_permittivity_tensor": [[3.32, 0, -0.01], [0, 3.26, 0], [-0.01, 0, 3.29]], "born_charges_e": [{"site": "In", "mean": 1.84, "tensor": [[2.0, 0, -0.14], [0, 1.53, 0], [-0.31, 0, 1.99]]}, {"site": "Ta", "mean": 6.76, "tensor": [[7.29, 0, -1.18], [0, 6.99, 0], [0.61, 0, 5.99]]}, {"site": "P", "mean": 4.45, "tensor": [[4.53, 0, 0.52], [0, 4.82, 0], [-0.36, 0, 4.01]]}, {"site": "O1", "mean": -2.28, "tensor": [[-4.09, 0, -1.55], [0, -1.12, 0], [-1.22, 0, -1.64]]}, {"site": "O2", "mean": -1.74, "tensor": [[-1.69, 0, 0.15], [0, -1.43, 0], [0.49, 0, -2.11]]}, {"site": "O3", "mean": -2.36, "tensor": [[-1.69, -1.22, 0.77], [-1.13, -3.26, 1.31], [0.47, 0.9, -2.13]]}], "infrared_active_frequencies_cm-1": [-50, -17, 62, 136, 144, 222, 228, 242, 336, 378, 390, 504, 592, 622, 896, 897, 1034, 1201], "permittivity_that_each_adds": null, "other_optical_frequencies_cm-1": [23, 125, 128, 221, 228, 336, 418, 449, 535, 585, 629, 928, 937, 1092, 1277], "highest_polar_longitudinal_frequency_cm-1": 1275}, "ground_state": {"method": "r²SCAN", "program": "dft", "energy_above_hull_meV_per_atom": 76, "magnetic_order": "none"}, "notes_on_the_results": {"notes": ["The static permittivity is too unsure to count as a result. A vibration at Γ is imaginary, at 50i cm⁻¹, so in r²SCAN the crystal would distort, unless zero-point motion or heat holds it. The ions' response holds only at a minimum. Moving the atoms along the vibration at 50i cm⁻¹ would lower the space group to Cm. From the electrons and the real vibrations alone, the static permittivity would be 10.3 along b, and from 10.3 to 12.8 in the plane of a and c, with a mean of 11.2. That leaves out a polar vibration that came out imaginary or at zero, so a real crystal's value may be far higher for a field along that vibration's dipole.", "The lowest optical vibration's kinetic energy is 75% In and 12% O, and the highest one's 58% O and 42% P.", "The structure's symmetry forbids piezoelectricity."], "on_the_method": {"known_error": "In our tests against measurements, in r²SCAN, electronic permittivities under 5, in transition metals' compounds, were typically 10% off (4 crystals)."}}, "run_times": {"this_property": ["r²SCAN DFPT Γ-point phonons, permittivity and Born charges with their ground state (12 atoms, 96 k-points, further k-points of its own for the field's response): 29 s on 16 vCPUs (AMD EPYC)."]}}